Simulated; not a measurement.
{"series": "elimination from an adsorbed fragment, as the reaction changes (crystal: Si; face: (001)-2×1; cover of the other sites: H; bridging neighbouring atoms of two dimers in one row (Si and Si))", "what_changes": "the reaction", "about": "These values are gathered from the members' own records, and the series may have further members that aren't given here. A pair of members is compared in the methods that have both. The methods disagree on it if two put it in opposite orders, each by more than any stated margin, and it's otherwise too close to tell if one is within that margin. Signs are counted likewise. A percentage is null where the mean size is within the margin. Agreement between methods doesn't show that they're right.", "quantities": [{"quantity": "the barrier from the lowest earlier minimum on the surface to the saddle, in eV", "methods_and_checks": [{"for": ["GeH₂* → Ge* + H₂(g)", "SiH₂* → Si* + H₂(g)"], "about": "Plane-wave PAW DFT on slabs in the DFT code, with no zero-point terms. A learned potential proposed the structures, r²SCAN+rVV10 converged them, and any other method is a single point on those. This sort of step hasn't been checked against measurements. Where 17 of our saddles' energies from the gas were set against experiments, mostly for small molecules on silicon and metals, r²SCAN+rVV10 was off by 0.38 eV on average (70% of their mean size), and too low in 16. On the same structures the error was 0.30 eV (55%) in rev-vdW-DF2, 0.28 eV (51%) in RPBE. RPBE has no dispersion term, so can put a state that dispersion binds, as it does a large adsorbed molecule, far too high. The methods' agreement is therefore also counted without it. A value “on a cluster” is a hybrid's on the slab, corrected to the named method on a cluster that is cut from it, and so isn't independent of that hybrid's."}, {"for": ["SiHCl* → Si* + HCl(g)"], "about": "Plane-wave PAW DFT on slabs in the DFT code, with no zero-point terms. A learned potential proposed the structures, r²SCAN+rVV10 converged them, and any other method is a single point on those. This sort of step hasn't been checked against measurements. Where 17 of our saddles' energies from the gas were set against experiments, mostly for small molecules on silicon and metals, r²SCAN+rVV10 was off by 0.38 eV on average (70% of their mean size), and too low in 16. On the same structures the error was 0.30 eV (55%) in rev-vdW-DF2, 0.28 eV (51%) in RPBE. RPBE has no dispersion term, so can put a state that dispersion binds, as it does a large adsorbed molecule, far too high. The methods' agreement is therefore also counted without it."}], "members": [{"member": "GeH₂* → Ge* + H₂(g)", "r²SCAN+rVV10": 1.64, "CCSD(T) on a cluster": 1.79, "HSE06-D3(BJ)": 1.7, "rev-vdW-DF2": 1.49, "RPBE": 1.54, "ωB97M-V": 1.8}, {"member": "SiHCl* → Si* + HCl(g)", "r²SCAN+rVV10": 2.46, "HSE06-D3(BJ)": 2.58, "rev-vdW-DF2": 2.28, "RPBE": 2.27, "ωB97M-V": 2.91}, {"member": "SiH₂* → Si* + H₂(g)", "r²SCAN+rVV10": 1.96, "CCSD(T) on a cluster": 2.13, "HSE06-D3(BJ)": 2.0, "rev-vdW-DF2": 1.85, "RPBE": 1.86, "ωB97M-V": 2.08}], "agreement": {"margin": 0.03, "all methods but CCSD(T) on a cluster and RPBE": {"on_each_member's_sign": {"agree": 3, "disagree": 0}, "on_each_pair's_order": {"agree": 3, "disagree": 0}}, "all methods": {"on_each_member's_sign": {"agree": 3, "disagree": 0}, "on_each_pair's_order": {"agree": 3, "disagree": 0}}, "HSE06-D3(BJ) against r²SCAN+rVV10": {"on_each_member's_sign": {"agree": 3, "disagree": 0}, "on_each_pair's_order": {"agree": 3, "disagree": 0}, "mean_difference": 0.0733, "mean_absolute_difference_as_percent_of_the_mean_size": 3.6, "mean_absolute_difference_in_changes_between_members_as_percent_of_their_mean_size": 9.8}, "rev-vdW-DF2 against r²SCAN+rVV10": {"on_each_member's_sign": {"agree": 3, "disagree": 0}, "on_each_pair's_order": {"agree": 3, "disagree": 0}, "mean_difference": -0.147, "mean_absolute_difference_as_percent_of_the_mean_size": 7.3, "mean_absolute_difference_in_changes_between_members_as_percent_of_their_mean_size": 8.5}, "ωB97M-V against r²SCAN+rVV10": {"on_each_member's_sign": {"agree": 3, "disagree": 0}, "on_each_pair's_order": {"agree": 3, "disagree": 0}, "mean_difference": 0.243, "mean_absolute_difference_as_percent_of_the_mean_size": 12.0, "mean_absolute_difference_in_changes_between_members_as_percent_of_their_mean_size": 40.2}, "RPBE against r²SCAN+rVV10": {"on_each_member's_sign": {"agree": 3, "disagree": 0}, "on_each_pair's_order": {"agree": 3, "disagree": 0}, "mean_difference": -0.13, "mean_absolute_difference_as_percent_of_the_mean_size": 6.4, "mean_absolute_difference_in_changes_between_members_as_percent_of_their_mean_size": 11.0}, "CCSD(T) on a cluster against r²SCAN+rVV10": {"on_each_member's_sign": {"agree": 2, "disagree": 0}, "on_each_pair's_order": {"agree": 1, "disagree": 0}, "mean_difference": 0.16, "mean_absolute_difference_as_percent_of_the_mean_size": 8.9, "mean_absolute_difference_in_changes_between_members_as_percent_of_their_mean_size": 6.2}}}, {"quantity": "the largest rise on the whole way from the reactants to the products, any desorption included, in eV", "methods_and_checks": [{"for": ["GeH₂* → Ge* + H₂(g)", "SiH₂* → Si* + H₂(g)"], "about": "Plane-wave PAW DFT on slabs in the DFT code, with no zero-point terms. A learned potential proposed the structures, r²SCAN+rVV10 converged them, and any other method is a single point on those. This sort of step hasn't been checked against measurements. Where 17 of our saddles' energies from the gas were set against experiments, mostly for small molecules on silicon and metals, r²SCAN+rVV10 was off by 0.38 eV on average (70% of their mean size), and too low in 16. On the same structures the error was 0.30 eV (55%) in rev-vdW-DF2, 0.28 eV (51%) in RPBE. RPBE has no dispersion term, so can put a state that dispersion binds, as it does a large adsorbed molecule, far too high. The methods' agreement is therefore also counted without it. A value “on a cluster” is a hybrid's on the slab, corrected to the named method on a cluster that is cut from it, and so isn't independent of that hybrid's."}, {"for": ["SiHCl* → Si* + HCl(g)"], "about": "Plane-wave PAW DFT on slabs in the DFT code, with no zero-point terms. A learned potential proposed the structures, r²SCAN+rVV10 converged them, and any other method is a single point on those. This sort of step hasn't been checked against measurements. Where 17 of our saddles' energies from the gas were set against experiments, mostly for small molecules on silicon and metals, r²SCAN+rVV10 was off by 0.38 eV on average (70% of their mean size), and too low in 16. On the same structures the error was 0.30 eV (55%) in rev-vdW-DF2, 0.28 eV (51%) in RPBE. RPBE has no dispersion term, so can put a state that dispersion binds, as it does a large adsorbed molecule, far too high. The methods' agreement is therefore also counted without it."}], "members": [{"member": "GeH₂* → Ge* + H₂(g)", "r²SCAN+rVV10": 1.64, "CCSD(T) on a cluster": 1.79, "HSE06-D3(BJ)": 1.7, "rev-vdW-DF2": 1.49, "RPBE": 1.54, "ωB97M-V": 1.8}, {"member": "SiHCl* → Si* + HCl(g)", "r²SCAN+rVV10": 2.46, "HSE06-D3(BJ)": 2.58, "rev-vdW-DF2": 2.28, "RPBE": 2.27, "ωB97M-V": 2.91}, {"member": "SiH₂* → Si* + H₂(g)", "r²SCAN+rVV10": 1.96, "CCSD(T) on a cluster": 2.13, "HSE06-D3(BJ)": 2.0, "rev-vdW-DF2": 1.85, "RPBE": 1.86, "ωB97M-V": 2.08}], "agreement": {"margin": 0.03, "all methods but CCSD(T) on a cluster and RPBE": {"on_each_member's_sign": {"agree": 3, "disagree": 0}, "on_each_pair's_order": {"agree": 3, "disagree": 0}}, "all methods": {"on_each_member's_sign": {"agree": 3, "disagree": 0}, "on_each_pair's_order": {"agree": 3, "disagree": 0}}, "HSE06-D3(BJ) against r²SCAN+rVV10": {"on_each_member's_sign": {"agree": 3, "disagree": 0}, "on_each_pair's_order": {"agree": 3, "disagree": 0}, "mean_difference": 0.0733, "mean_absolute_difference_as_percent_of_the_mean_size": 3.6, "mean_absolute_difference_in_changes_between_members_as_percent_of_their_mean_size": 9.8}, "rev-vdW-DF2 against r²SCAN+rVV10": {"on_each_member's_sign": {"agree": 3, "disagree": 0}, "on_each_pair's_order": {"agree": 3, "disagree": 0}, "mean_difference": -0.147, "mean_absolute_difference_as_percent_of_the_mean_size": 7.3, "mean_absolute_difference_in_changes_between_members_as_percent_of_their_mean_size": 8.5}, "ωB97M-V against r²SCAN+rVV10": {"on_each_member's_sign": {"agree": 3, "disagree": 0}, "on_each_pair's_order": {"agree": 3, "disagree": 0}, "mean_difference": 0.243, "mean_absolute_difference_as_percent_of_the_mean_size": 12.0, "mean_absolute_difference_in_changes_between_members_as_percent_of_their_mean_size": 40.2}, "RPBE against r²SCAN+rVV10": {"on_each_member's_sign": {"agree": 3, "disagree": 0}, "on_each_pair's_order": {"agree": 3, "disagree": 0}, "mean_difference": -0.13, "mean_absolute_difference_as_percent_of_the_mean_size": 6.4, "mean_absolute_difference_in_changes_between_members_as_percent_of_their_mean_size": 11.0}, "CCSD(T) on a cluster against r²SCAN+rVV10": {"on_each_member's_sign": {"agree": 2, "disagree": 0}, "on_each_pair's_order": {"agree": 1, "disagree": 0}, "mean_difference": 0.16, "mean_absolute_difference_as_percent_of_the_mean_size": 8.9, "mean_absolute_difference_in_changes_between_members_as_percent_of_their_mean_size": 6.2}}}, {"quantity": "the reaction energy, in eV", "methods_and_checks": [{"for": ["GeH₂* → Ge* + H₂(g)", "SiH₂* → Si* + H₂(g)"], "about": "Plane-wave PAW DFT on slabs in the DFT code, with no zero-point terms. A learned potential proposed the structures, r²SCAN+rVV10 converged them, and any other method is a single point on those. This sort of step hasn't been checked against measurements. Where 17 of our saddles' energies from the gas were set against experiments, mostly for small molecules on silicon and metals, r²SCAN+rVV10 was off by 0.38 eV on average (70% of their mean size), and too low in 16. On the same structures the error was 0.30 eV (55%) in rev-vdW-DF2, 0.28 eV (51%) in RPBE. RPBE has no dispersion term, so can put a state that dispersion binds, as it does a large adsorbed molecule, far too high. The methods' agreement is therefore also counted without it. A value “on a cluster” is a hybrid's on the slab, corrected to the named method on a cluster that is cut from it, and so isn't independent of that hybrid's."}, {"for": ["SiHCl* → Si* + HCl(g)"], "about": "Plane-wave PAW DFT on slabs in the DFT code, with no zero-point terms. A learned potential proposed the structures, r²SCAN+rVV10 converged them, and any other method is a single point on those. This sort of step hasn't been checked against measurements. Where 17 of our saddles' energies from the gas were set against experiments, mostly for small molecules on silicon and metals, r²SCAN+rVV10 was off by 0.38 eV on average (70% of their mean size), and too low in 16. On the same structures the error was 0.30 eV (55%) in rev-vdW-DF2, 0.28 eV (51%) in RPBE. RPBE has no dispersion term, so can put a state that dispersion binds, as it does a large adsorbed molecule, far too high. The methods' agreement is therefore also counted without it."}], "members": [{"member": "GeH₂* → Ge* + H₂(g)", "r²SCAN+rVV10": 0.67, "CCSD(T) on a cluster": 0.71, "HSE06-D3(BJ)": 0.71, "rev-vdW-DF2": 0.46, "RPBE": 0.41, "ωB97M-V": 0.81}, {"member": "SiHCl* → Si* + HCl(g)", "r²SCAN+rVV10": 2.25, "HSE06-D3(BJ)": 2.23, "rev-vdW-DF2": 2.07, "RPBE": 1.86, "ωB97M-V": 2.34}, {"member": "SiH₂* → Si* + H₂(g)", "r²SCAN+rVV10": 1.3, "CCSD(T) on a cluster": 1.39, "HSE06-D3(BJ)": 1.34, "rev-vdW-DF2": 1.15, "RPBE": 1.07, "ωB97M-V": 1.46}], "agreement": {"margin": 0.03, "all methods but CCSD(T) on a cluster and RPBE": {"on_each_member's_sign": {"agree": 3, "disagree": 0}, "on_each_pair's_order": {"agree": 3, "disagree": 0}}, "all methods": {"on_each_member's_sign": {"agree": 3, "disagree": 0}, "on_each_pair's_order": {"agree": 3, "disagree": 0}}, "HSE06-D3(BJ) against r²SCAN+rVV10": {"on_each_member's_sign": {"agree": 3, "disagree": 0}, "on_each_pair's_order": {"agree": 3, "disagree": 0}, "mean_difference": 0.02, "mean_absolute_difference_as_percent_of_the_mean_size": 2.4, "mean_absolute_difference_in_changes_between_members_as_percent_of_their_mean_size": 3.8}, "rev-vdW-DF2 against r²SCAN+rVV10": {"on_each_member's_sign": {"agree": 3, "disagree": 0}, "on_each_pair's_order": {"agree": 3, "disagree": 0}, "mean_difference": -0.18, "mean_absolute_difference_as_percent_of_the_mean_size": 12.8, "mean_absolute_difference_in_changes_between_members_as_percent_of_their_mean_size": 3.8}, "ωB97M-V against r²SCAN+rVV10": {"on_each_member's_sign": {"agree": 3, "disagree": 0}, "on_each_pair's_order": {"agree": 3, "disagree": 0}, "mean_difference": 0.13, "mean_absolute_difference_as_percent_of_the_mean_size": 9.2, "mean_absolute_difference_in_changes_between_members_as_percent_of_their_mean_size": 4.4}, "RPBE against r²SCAN+rVV10": {"on_each_member's_sign": {"agree": 3, "disagree": 0}, "on_each_pair's_order": {"agree": 3, "disagree": 0}, "mean_difference": -0.293, "mean_absolute_difference_as_percent_of_the_mean_size": 20.9, "mean_absolute_difference_in_changes_between_members_as_percent_of_their_mean_size": 10.1}, "CCSD(T) on a cluster against r²SCAN+rVV10": {"on_each_member's_sign": {"agree": 2, "disagree": 0}, "on_each_pair's_order": {"agree": 1, "disagree": 0}, "mean_difference": 0.065, "mean_absolute_difference_as_percent_of_the_mean_size": 6.6, "mean_absolute_difference_in_changes_between_members_as_percent_of_their_mean_size": 7.9}}}]}